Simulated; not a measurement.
{"formula": "Ba3SrMg2", "space_group": "P4mm", "property": "magnetic moments under pressure", "method": {"name": "r²SCAN, from cells of slightly less and more volume with the shape and atoms relaxed, at 0 K", "program": "dft", "known_error": "In our tests of r²SCAN on three strongly magnetic metals, the net moment's fall with pressure was within 12% of the measured one in two of them, but three times too small in YFe₂, and in 29 crystals whose d ln m/d ln V was 1 or more, another meta-GGA found no magnetic order in half, and typically differed by a factor of two in the rest."}, "caution": "The crystal's structure or ground state is in some doubt; see the notes after the results.", "values": {"log_moment_slope_with_log_volume": 0.53, "hydrostatic_bulk_modulus_GPa": 13.1}, "structure": {"cell": {"a": 4.36, "c": 15.451}, "sites": [["Ba", "1a", 0, 0, 0], ["Ba", "1a", 0, 0, 0.2767], ["Ba", "1b", 0.5, 0.5, 0.5132], ["Sr", "1b", 0.5, 0.5, 0.7831], ["Mg", "1a", 0, 0, 0.6564], ["Mg", "1b", 0.5, 0.5, 0.1385]], "relaxed_in": "r²SCAN", "starting_structure": "a calculated one from the Open Quantum Materials Database"}, "ground_state": {"method": "r²SCAN", "program": "dft", "energy_above_hull_meV_per_atom": 22, "magnetic_order": "antiferromagnetic"}, "notes_on_the_results": {"notes": ["With 2% less and more volume (steps of 0.02 in ln V), and the shape and atoms relaxed, in the same magnetic order, the pressure changes by +0.27 and −0.25 GPa, which is a bulk modulus of 13.1 GPa. Each 1% of volume changes a by 0.31% and c by 0.38%.", "The integral of the spin density's size, which is 0.28 μB per atom, changes by −1.11% when squeezed and by +1.01% when stretched, so d ln m/d ln V is 0.53.", "The remaining notes are on the crystal's structure and ground state.", "Only some starts reach its moments, and DFT often gives such a metal moments that the real one lacks, so this one's may not be real."]}, "run_times": {"this_property": ["r²SCAN relaxation in a fixed cell, 7 runs (12 atoms, 144 k-points, spin-polarised): from 37 s (1 step) to 75 s (3 steps) on 16 vCPUs (AMD EPYC), summing to 6.2 min."]}}